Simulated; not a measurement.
{"material": "amorphous SiO₂/largely crystalline HfO₂ with an oxide layer of 75% Sr and 25% Eu", "family": "dipole layers between amorphous silica and largely crystalline hafnia", "design": {"dopant": "Eu", "codopant": "Sr", "share": 75}, "added_cations_1e14_per_cm2": {"Eu": 1.81, "Sr": 5.44}, "method": "Learned potentials made this structure. NEP89 quenched the two films, and PET-MAD relaxed them, and then, with every mass set to 25 u, melted the middle of the stack at 5000 K, held it at 3200 K for 4.5 ps, cooled it to 1400 K in 9 ps and then to 100 K, and relaxed it. r²SCAN in VASP at 420 eV (PAW, Γ point, dipole correction) then relaxed it for up to 12 steps, towards 0.12 eV/Å. Atoms tagged 0 stayed where the potentials put them, and those tagged 2 moved as one body. A threshold shift is the vacuum step of a blank, which is the same stack with a layer of HfO₂, less this stack's. The learned potential is poor for open 4f shells, so it melted Y in place of Eu, and only the DFT relaxation tells the two apart. There Eu is trivalent, with its 4f electrons held in the core, so their levels are left out of the gap. Our DFT code has no PAW file of Eu, Gd or Yb with 4f in the core, so VASP calculated these cells. The undoped ones are our DFT code's.", "check_against_measurements": "This method missed its check: for six elements, differences between mean shifts were 0.32 V off, where 0.25 was allowed and predicting no change gives 0.44. That supports a large change's direction, and not its size. The other quantities are unchecked. No measured shift was compared for Eu. Measured with Sr alone, in other stacks: the most negative of five caps of unknown dose (Kirsch et al., Applied Physics Letters, 2008), whose shifts were 0.25 to 0.6 V in size (Sivasubramani et al., VLSI Symposium 2007).", "limits": "There is no silicon channel, gate metal or fixed charge, and the layer was put at the interface by hand. The potentials have no explicit long-range electrostatics. PET-MAD's energies favour large dipoles more than r²SCAN's do, so it probably exaggerates differences between layers. The slab's free faces can set its gap. The melt's height is fixed by an assumed volume for each oxide, which the added thickness mostly repeats.", "note": "This is one small glass. Its step scatters from glass to glass by 0.6 to 1.2 V, depending on the layer, so only the mean of many is a prediction. A state's shares are of its weight inside VASP's PAW spheres, and another division would give other shares.", "zero_of_the_shifts": "The blank only adds HfO₂ to HfO₂, which should shift nothing, yet its vacuum step lies 0.26 ± 0.05 V from that of the stack with no layer, for an unknown cause. So the zero of these shifts is unsure by about that much, and those from the blank were mostly more negative than the measured ones.", "threshold_shift_of_all_cells_V": {"mean": -1.008, "standard_error": 0.083, "cells": 128, "mean_from_the_stack_with_no_layer": -0.743}, "r2SCAN": {"vacuum_step_hafnia_less_silica_eV": -0.478, "slab_gap_eV": 4.038, "highest_filled_state_shares": {"O": 0.94, "Si": 0.0, "Hf": 0.05, "Sr": 0.01, "Eu": 0.0}, "lowest_empty_state_shares": {"O": 0.4, "Si": 0.08, "Hf": 0.2, "Sr": 0.18, "Eu": 0.14}, "threshold_shift_V": -0.887, "largest_force_left_eV_per_angstrom": 0.177, "dopants": {"Eu": {"effective_coordination_number": 4.89, "oxygen_bond_angstrom": 2.273, "share_of_its_oxygens_on_Si": 0.4, "share_of_its_oxygens_on_Hf": 0.6}, "Sr": {"effective_coordination_number": 4.85, "oxygen_bond_angstrom": 2.52, "share_of_its_oxygens_on_Si": 0.45, "share_of_its_oxygens_on_Hf": 0.72}}, "Si_O_Si_bridges": 42, "oxygens_on_one_Si": 12, "O_O_bonds": 0}, "structure_from_the_learned_potentials": {"cell_angstrom": [10.5, 10.5, 29.0], "elements": "O O O O O Si Si O Si Si Si Si O O O O O O Si O O O Si O Si Si O Si Si O O O O O O Si O O O O Si O O O O Si Si Si O O O Si Si Si O O O O O O O Si O O O Si O O Si Si O O Hf O O O Hf Hf O O O O Hf O O Hf O O Hf O Hf O O O Hf O O O O O Hf Hf O O O O O O O Hf O O O O O O O Hf Hf Hf Hf O O O O O Hf O O Hf Hf O O Hf Hf O O Hf Hf O Hf Hf O O Sr O O Eu O O O Sr Sr O Sr O Sr O Eu Sr O", "tags": "00011101110100101100001110110011101000110001010010101100001001111000111112211211212111211122221112222112222221121112112221112222221211211211122111111111111111111", "positions_angstrom": [[0.65, 7.372, 8.538], [7.923, 1.244, 8.767], [8.606, 9.774, 5.754], [2.7, 3.001, 12.587], [3.018, 9.525, 10.402], [8.124, 6.417, 9.811], [7.054, 9.508, 6.196], [7.053, 6.021, 10.967], [8.16, 2.814, 9.108], [5.787, 4.902, 17.505], [3.577, 5.791, 7.129], [4.013, 8.451, 11.128], [9.646, 9.429, 8.061], [1.666, 3.479, 5.202], [8.907, 7.823, 10.064], [0.365, 2.667, 7.3], [0.999, 4.098, 10.856], [7.604, 7.857, 16.298], [6.63, 6.561, 6.932], [2.725, 1.775, 6.823], [2.504, 6.864, 6.529], [7.392, 6.573, 8.376], [2.672, 1.369, 12.485], [1.606, 1.054, 11.264], [6.241, 4.533, 11.04], [6.426, 0.661, 8.504], [5.563, 0.696, 9.848], [9.899, 4.1, 10.819], [10.016, 9.482, 6.493], [9.395, 3.806, 5.429], [9.557, 2.737, 9.946], [9.309, 5.305, 9.901], [6.863, 0.821, 12.25], [0.58, 0.2, 6.31], [4.242, 1.006, 12.156], [1.262, 1.297, 7.313], [8.175, 3.65, 7.742], [7.003, 2.709, 5.502], [7.123, 3.419, 10.194], [4.187, 7.26, 10.046], [0.353, 3.848, 6.153], [1.536, 0.612, 8.742], [5.041, 6.431, 7.22], [2.121, 0.523, 13.702], [3.737, 4.37, 6.383], [7.994, 6.28, 16.234], [5.783, 1.675, 5.812], [3.136, 2.977, 5.818], [9.342, 2.069, 14.39], [4.432, 2.27, 5.085], [1.598, 1.25, 18.023], [7.929, 3.869, 6.155], [3.718, 5.704, 9.977], [1.685, 10.386, 10.157], [6.676, 9.743, 7.769], [6.801, 7.912, 6.027], [5.627, 1.62, 7.446], [6.175, 0.134, 5.37], [5.455, 9.218, 11.429], [0.434, 5.36, 6.77], [0.163, 8.031, 6.076], [10.152, 8.461, 9.248], [0.409, 9.379, 10.368], [4.993, 4.729, 9.99], [3.664, 7.942, 12.594], [0.928, 6.899, 6.983], [2.892, 5.455, 8.56], [7.207, 5.324, 6.045], [5.589, 0.378, 11.442], [1.988, 4.382, 12.106], [2.972, 5.457, 11.401], [1.267, 5.049, 13.39], [8.659, 1.014, 15.89], [1.536, 0.191, 21.902], [10.28, 8.296, 23.912], [6.308, 9.236, 20.117], [6.306, 9.398, 16.733], [3.283, 1.607, 22.386], [8.808, 5.887, 17.57], [0.142, 1.751, 20.21], [6.784, 0.237, 23.857], [6.586, 5.404, 16.181], [10.281, 6.856, 22.389], [7.165, 10.311, 15.197], [3.225, 9.486, 19.854], [0.277, 2.864, 18.479], [5.032, 7.97, 22.099], [2.197, 4.12, 18.656], [1.464, 5.81, 19.637], [3.408, 1.58, 20.268], [5.032, 9.444, 23.487], [8.543, 5.442, 21.903], [3.282, 0.238, 23.859], [8.529, 7.968, 22.101], [1.56, 0.22, 19.777], [3.08, 5.916, 15.769], [8.881, 5.948, 14.934], [6.778, 8.296, 23.915], [5.032, 2.722, 22.095], [6.784, 5.486, 23.858], [5.032, 4.193, 23.486], [7.021, 2.097, 18.152], [6.744, 4.152, 18.63], [10.285, 5.487, 23.862], [3.282, 5.488, 23.86], [3.283, 8.298, 23.913], [8.543, 0.19, 21.903], [1.535, 5.44, 21.903], [10.284, 0.236, 23.86], [8.624, 6.001, 19.582], [6.996, 2.316, 16.192], [8.533, 2.719, 22.1], [3.339, 6.553, 20.308], [8.431, 7.954, 19.055], [4.979, 6.148, 18.19], [1.532, 7.969, 22.102], [10.336, 6.851, 20.302], [2.683, 4.063, 16.554], [3.281, 6.858, 22.388], [6.78, 6.857, 22.389], [1.533, 9.443, 23.488], [10.289, 10.402, 16.022], [4.826, 8.646, 18.1], [2.161, 8.816, 16.063], [5.037, 0.194, 21.902], [10.284, 3.046, 23.91], [8.533, 9.442, 23.488], [6.781, 3.048, 23.912], [1.535, 2.719, 22.099], [1.535, 4.192, 23.487], [8.352, 9.724, 19.779], [3.285, 3.047, 23.912], [6.598, 1.516, 20.143], [5.08, 7.552, 19.762], [6.782, 1.609, 22.387], [1.813, 6.97, 18.085], [4.915, 8.407, 15.59], [8.536, 4.192, 23.487], [4.858, 0.177, 19.703], [9.043, 2.201, 17.737], [3.444, 7.586, 16.893], [10.284, 1.606, 22.386], [5.034, 5.443, 21.901], [7.88, 10.438, 17.933], [10.299, 8.354, 17.385], [9.34, 3.878, 12.298], [4.656, 3.796, 17.235], [1.859, 0.577, 15.853], [10.393, 9.672, 19.47], [5.895, 4.18, 12.529], [0.677, 3.659, 16.432], [1.962, 7.346, 13.982], [5.442, 2.612, 14.317], [5.433, 0.715, 17.828], [9.147, 1.338, 12.127], [3.106, 2.497, 15.497], [6.04, 7.892, 13.594], [6.715, 6.52, 20.298], [10.006, 4.144, 14.469], [4.399, 3.9, 19.945], [10.207, 4.558, 19.412]]}, "structure_after_r2SCAN": {"cell_angstrom": [10.5, 10.5, 29.0], "elements": "O O O O O Si Si O Si Si Si Si O O O O O O Si O O O Si O Si Si O Si Si O O O O O O Si O O O O Si O O O O Si Si Si O O O Si Si Si O O O O O O O Si O O O Si O O Si Si O O Hf O O O Hf Hf O O O O Hf O O Hf O O Hf O Hf O O O Hf O O O O O Hf Hf O O O O O O O Hf O O O O O O O Hf Hf Hf Hf O O O O O Hf O O Hf Hf O O Hf Hf O O Hf Hf O Hf Hf O O Sr O O Eu O O O Sr Sr O Sr O Sr O Eu Sr O", "tags": "00011101110100101100001110110011101000110001010010101100001001111000111112211211212111211122221112222112222221121112112221112222221211211211122111111111111111111", "positions_angstrom": [[0.65, 7.372, 8.538], [7.923, 1.244, 8.767], [8.606, 9.774, 5.754], [2.731, 3.006, 12.535], [3.035, 9.512, 10.316], [8.129, 6.396, 9.807], [7.054, 9.508, 6.196], [7.074, 5.962, 10.95], [8.185, 2.806, 9.098], [5.85, 4.962, 17.426], [3.577, 5.791, 7.129], [4.047, 8.456, 11.062], [9.646, 9.429, 8.061], [1.666, 3.479, 5.202], [8.908, 7.811, 10.068], [0.365, 2.667, 7.3], [1.052, 4.114, 10.801], [7.51, 7.944, 16.221], [6.63, 6.561, 6.932], [2.725, 1.775, 6.823], [2.504, 6.864, 6.529], [7.392, 6.573, 8.376], [2.692, 1.381, 12.44], [1.63, 1.063, 11.223], [6.254, 4.489, 11.024], [6.426, 0.661, 8.504], [5.563, 0.788, 9.835], [9.953, 4.107, 10.761], [10.016, 9.482, 6.493], [9.395, 3.806, 5.429], [9.602, 2.741, 9.895], [9.338, 5.308, 9.852], [6.868, 0.674, 12.283], [0.58, 0.2, 6.31], [4.26, 0.991, 12.131], [1.262, 1.297, 7.313], [8.175, 3.65, 7.742], [7.003, 2.709, 5.502], [7.152, 3.386, 10.184], [4.213, 7.249, 9.998], [0.353, 3.848, 6.153], [1.536, 0.612, 8.742], [5.041, 6.431, 7.22], [2.132, 0.531, 13.641], [3.737, 4.37, 6.383], [7.979, 6.396, 16.119], [5.783, 1.675, 5.812], [3.136, 2.977, 5.818], [9.32, 2.08, 14.358], [4.432, 2.27, 5.085], [1.596, 1.313, 17.958], [7.929, 3.869, 6.155], [3.746, 5.695, 9.965], [1.696, 10.374, 10.144], [6.676, 9.743, 7.769], [6.801, 7.912, 6.027], [5.627, 1.62, 7.446], [6.175, 0.134, 5.37], [5.489, 9.232, 11.264], [0.434, 5.36, 6.77], [0.163, 8.031, 6.076], [10.151, 8.458, 9.253], [0.419, 9.37, 10.366], [5.01, 4.703, 9.966], [3.716, 8.045, 12.551], [0.928, 6.899, 6.983], [2.892, 5.455, 8.56], [7.207, 5.324, 6.045], [5.59, 0.376, 11.397], [2.017, 4.388, 12.075], [3.006, 5.478, 11.398], [1.282, 5.048, 13.348], [8.643, 1.029, 15.859], [1.545, 0.244, 21.781], [10.289, 8.349, 23.791], [6.311, 9.3, 19.984], [6.249, 9.49, 16.758], [3.292, 1.66, 22.265], [8.838, 6.009, 17.44], [0.143, 1.816, 20.119], [6.794, 0.29, 23.736], [6.628, 5.434, 16.082], [10.29, 6.909, 22.268], [7.083, 10.377, 15.156], [3.199, 9.577, 19.765], [0.294, 2.919, 18.4], [5.041, 8.023, 21.978], [2.212, 4.153, 18.598], [1.471, 5.848, 19.552], [3.41, 1.646, 20.171], [5.042, 9.496, 23.366], [8.552, 5.495, 21.782], [3.291, 0.291, 23.738], [8.538, 8.021, 21.98], [1.55, 0.28, 19.692], [3.137, 5.912, 15.718], [8.884, 6.118, 14.817], [6.788, 8.349, 23.794], [5.041, 2.775, 21.974], [6.793, 5.54, 23.737], [5.042, 4.246, 23.365], [7.05, 2.165, 18.093], [6.844, 4.25, 18.545], [10.294, 5.54, 23.741], [3.292, 5.541, 23.739], [3.292, 8.351, 23.792], [8.552, 0.243, 21.782], [1.544, 5.493, 21.782], [10.294, 0.289, 23.739], [8.625, 6.047, 19.458], [7.02, 2.367, 16.151], [8.542, 2.772, 21.979], [3.351, 6.615, 20.197], [8.428, 8.005, 18.958], [5.046, 6.229, 18.081], [1.541, 8.022, 21.981], [10.345, 6.888, 20.183], [2.733, 4.08, 16.516], [3.29, 6.911, 22.267], [6.789, 6.91, 22.268], [1.542, 9.496, 23.367], [10.241, 10.389, 15.944], [4.773, 8.703, 18.044], [2.131, 8.768, 15.966], [5.046, 0.248, 21.781], [10.293, 3.099, 23.789], [8.542, 9.495, 23.367], [6.79, 3.1, 23.79], [1.544, 2.772, 21.978], [1.544, 4.245, 23.366], [8.366, 9.755, 19.694], [3.294, 3.1, 23.791], [6.569, 1.612, 20.049], [5.098, 7.592, 19.674], [6.791, 1.662, 22.266], [1.855, 6.983, 17.999], [4.873, 8.57, 15.558], [8.545, 4.245, 23.366], [4.84, 0.232, 19.63], [9.067, 2.241, 17.659], [3.466, 7.601, 16.803], [10.293, 1.659, 22.265], [5.043, 5.496, 21.78], [7.876, 10.515, 17.864], [10.328, 8.331, 17.317], [9.384, 3.885, 12.235], [4.708, 3.844, 17.225], [1.867, 0.553, 15.812], [10.391, 9.735, 19.375], [5.915, 4.052, 12.485], [0.731, 3.693, 16.379], [2.026, 7.324, 13.893], [5.439, 2.599, 14.329], [5.444, 0.767, 17.757], [9.121, 1.4, 12.108], [3.16, 2.532, 15.456], [6.219, 8.496, 13.632], [6.736, 6.586, 20.196], [9.974, 4.206, 14.466], [4.421, 3.947, 19.853], [10.2, 4.617, 19.277]]}, "run_times": ["melt and quench of 2 cells with the learned potential PET-MAD, 64 runs (161 atoms): 1,931 to 5,747 s each on 4 vCPUs (AMD EPYC, Intel Xeon).", "r²SCAN relaxation in VASP, 128 runs (161 atoms): 1,063 to 5,224 s each on 16 vCPUs (AMD EPYC, Intel Xeon).", "HSE06 single point in VASP, 4 runs (161 atoms): 1,303 to 2,457 s each on 16 vCPUs (AMD EPYC, Intel Xeon)."]}